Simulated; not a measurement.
{"formula": "CuZrNS", "space_group": "R-3m", "property": "electronic permittivity and Born charges", "method": {"name": "HSE06 perturbation theory, with the ions held, on the structure from r²SCAN", "program": "dft", "known_error": "In our tests of HSE06 on 19 crystals without moments, the electronic permittivity was typically 2% from the measured one, and at worst 35% too low."}, "notes": ["The indices and the reflectance, at normal incidence, hold well below the gap and above the vibrations, and the polarisability is by Clausius and Mossotti's relation. A single permittivity is a mean over directions, and the single index and the reflectance follow from the mean electronic permittivity. The principal indices are listed lowest first, and the birefringence is their spread.", "Tensors have x along a and y in the plane of a and b, and a Born tensor is that of the atom at its site's listed position, with a row for each direction of the field.", "The structure's stability wasn't tested in HSE06.", "The remaining notes are on the crystal's structure and ground state.", "r²SCAN puts Cu's and Ag's filled d levels too high, so such a compound's gap is typically 0.6 to 1.1 eV too narrow, and can close."], "caution": "Some of these results are doubtful; see the notes after them.", "values": {"electronic_permittivity": 8.45, "refractive_index": 2.91, "principal_refractive_indices": [2.86, 2.86, 2.999], "birefringence": 0.139, "reflectance_below_the_gap": 0.238, "electronic_polarisability_Å3_per_formula_unit": 9.7, "electronic_permittivity_tensor": [[8.18, 0, 0], [0, 8.18, 0], [0, 0, 8.99]], "born_charges_e": [{"site": "Cu", "mean": 0.91, "tensor": [[0.89, 0, 0], [0, 0.89, 0], [0, 0, 0.95]]}, {"site": "Zr", "mean": 5.18, "tensor": [[5.16, 0, 0], [0, 5.16, 0], [0, 0, 5.23]]}, {"site": "N", "mean": -3.79, "tensor": [[-3.92, 0, 0], [0, -3.92, 0], [0, 0, -3.53]]}, {"site": "S", "mean": -2.3, "tensor": [[-2.13, 0, 0], [0, -2.13, 0], [0, 0, -2.65]]}]}, "structure": {"cell": {"a": 3.666, "c": 29.365}, "sites": [["Cu", "6c", 0, 0, 0.1913], ["Zr", "6c", 0, 0, 0.3773], ["N", "6c", 0, 0, 0.304], ["S", "6c", 0, 0, 0.1091]], "relaxed_in": "r²SCAN", "starting_structure": "a calculated one from the Alexandria database"}, "ground_state": {"method": "r²SCAN", "program": "dft", "energy_above_hull_meV_per_atom": 43, "magnetic_order": "none"}, "notes_on_the_results": {"notes": ["Where the gap without exact exchange is narrow or closed, as it is here, HSE06's electronic permittivity can be far off."]}, "run_times": {"this_property": ["HSE06 single point (8 atoms, 100 k-points): 16 s on 16 vCPUs (Intel Xeon).", "HSE06 DFPT permittivity and Born charges with their ground state (8 atoms, 100 k-points, further k-points of its own for the field's response): 2.3 min on 16 vCPUs (Intel Xeon).", "Together these used 41 vCPU-minutes."]}}